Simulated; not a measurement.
{"formula": "Na2Sr2MoO6", "space_group": "C2/m", "property": "relaxed structure and formation energy", "method": {"name": "r²SCAN", "program": "dft", "known_error": "On oxides and halides in our tests, it missed measured formation enthalpies by 0.07 eV per atom and volumes by 1% on average."}, "notes": ["A learned potential took the relaxation's first steps, and DFT finished it. No distortion of lower symmetry was looked for, except any that an order of spins or orbitals brings, so the crystal may be unstable against one.", "The hull is built from a list of measured and predicted phases of these elements, in the same method. Most of those were relaxed by a learned potential and then loosely by DFT, which in a few left the potential's cell as it was.", "In our tests the cohesive energies of 22 transition metals missed by 0.4 eV per atom on average, and a compound carries its elements' errors in proportion.", "A label such as O1 counts that element's sites, in the structure's order.", "The formation energy is relative to bcc Na, fcc Sr (ferromagnetic in r²SCAN, unlike the real metal; the moments lower it by about 8 meV per atom), bcc Mo and O₂ molecules.", "Our list of phases has no other structure of this formula, so none was compared.", "The gap in r²SCAN is typically 20 to 30% too narrow, by our tests."], "values": {"formation_energy_eV_per_atom": -2.414, "energy_above_hull_meV_per_atom": 99, "cohesive_energy_eV_per_atom": 5.0, "band_gap_eV": 2.99, "gap_is_direct": true, "least_direct_gap_eV": 2.99, "density_g_per_cm3": 3.91, "volume_Å3_per_atom": 15.95, "magnetic_order": "none", "dimensions_of_bonding": 3, "is_polar": false, "nearest_neighbours_Å": {"Mo–O": 1.93, "Na–O": 2.31, "Sr–O": 2.46}, "neighbours": {"Na": "4 O (2 at 2.31 and 2 at 2.35 Å) [NaO₄, with angles of 73, 106, 107 and 180°]", "Sr": "6 O (2 at 2.46 and 4 at 2.50 Å)", "Mo": "6 O (2 at 1.93 and 4 at 1.94 Å) [MoO₆ octahedron]", "O1": "1 Mo at 1.93 Å, 2 Na at 2.35 Å and 2 Sr at 2.50 Å", "O2": "1 Mo at 1.94 Å, 1 Na at 2.31 Å and 2 Sr at 2.46 and 2.50 Å"}, "shortest_distances_of_other_pairs_Å": {"Na–Na": 2.83, "Na–Mo": 3.23, "Sr–Sr": 3.32, "Sr–Mo": 3.46, "Na–Sr": 3.55}, "lowest_mixture_of_other_formulas": [{"formula": "Na4MoO5", "space_group": "P-1", "share_of_atoms": 0.455, "formation_energy_eV_per_atom": -2.061}, {"formula": "Sr3MoO6", "space_group": "P1", "share_of_atoms": 0.455, "formation_energy_eV_per_atom": -2.873, "structure_is_by_analogy": true}, {"formula": "SrO", "space_group": "Fm-3m", "share_of_atoms": 0.091, "formation_energy_eV_per_atom": -2.976, "structure_is_from": "the Materials Project"}], "energy_above_that_mixture_meV_per_atom": 99}, "structure": {"cell": {"a": 6.091, "b": 10.247, "c": 5.801, "beta": 104.18}, "sites": [["Na", "4g", 0, 0.1379, 0], ["Sr", "4h", 0, 0.338, 0.5], ["Mo", "2c", 0, 0, 0.5], ["O", "4i", 0.2094, 0, 0.2981], ["O", "8j", 0.1773, 0.137, 0.6911]], "relaxed_in": "r²SCAN", "before_relaxation": {"source": "a calculated one from the Alexandria database", "space_group": "C2/m", "cell": {"a": 6.148, "b": 10.385, "c": 5.9, "beta": 103.84}, "sites": [["Na", "4g", 0, 0.1373, 0], ["Sr", "4h", 0, 0.3375, 0.5], ["Mo", "2c", 0, 0, 0.5], ["O", "4i", 0.2128, 0, 0.2987], ["O", "8j", 0.1772, 0.1377, 0.6908]]}}, "notes_on_the_results": {"notes": ["No moments survive from a start with parallel spins.", "The band gap is direct, at Γ."]}, "run_times": {"relaxation_and_ground_state": ["The learned potential PET-MAD, first guess at the structure, which DFT may not use (11 atoms): 12 s on 4 vCPUs (AMD EPYC).", "r²SCAN single point, 2 runs (11 atoms): 17 s (240 k-points) and 28 s (60 k-points, spin-polarised) on 4 vCPUs (Intel Xeon).", "r²SCAN relaxation (11 atoms, 60 k-points, 5 steps): 29 s on 4 vCPUs (Intel Xeon).", "r²SCAN single point with band energies, 2 runs (11 atoms, 60 k-points): 5 s (bands at 5 k-points) and 17 s (bands at 94 k-points) on 4 vCPUs (Intel Xeon).", "Together these used 7.2 vCPU-minutes."]}}